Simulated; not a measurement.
{"formula": "Mn3FeAl4", "space_group": "P4/mmm", "property": "relaxed structure and formation energy", "method": {"name": "r²SCAN", "program": "dft", "known_error": "On magnetic metals in our tests, it missed measured formation enthalpies by 0.08 eV per atom and volumes by 2% on average. Its competing phases and elements may have used one too. Put on one zero, their energies agreed within 0.13 meV per atom in nine of ten, but about one magnetic run in fifty ended in another state."}, "notes": ["A learned potential took the relaxation's first steps, and DFT finished it. No distortion of lower symmetry was looked for, except any that an order of spins or orbitals brings, so the crystal may be unstable against one.", "The hull is built from a list of measured and predicted phases of these elements, in the same method. Most of those were relaxed by a learned potential and then loosely by DFT, which in a few left the potential's cell as it was.", "In our tests the cohesive energies of 22 transition metals missed by 0.4 eV per atom on average, and a compound carries its elements' errors in proportion.", "The states at the Fermi level are averaged over about 0.1 eV.", "A label such as Mn1 counts that element's sites, in the structure's order.", "The formation energy is relative to antiferromagnetic δ-Mn (lower in r²SCAN than its usual form), ferromagnetic bcc Fe and fcc Al.", "Our list of phases has no other structure of this formula, so none was compared.", "r²SCAN puts the magnetic metals Cr, Fe and Co too low in energy beside many of their compounds, so one that has been made can seem unstable, most of all where that element is among its competing phases. In our tests, the formation energies of CoSb, Co₂P, Zr₂Co, HfCo₂, FeGe, FeSi and Cr₃Si lay about 0.1 to 0.2 eV per atom above measured ones, but those of Pt's alloys with Cr or Fe (CrPt₃, FePt, FePt₃ and Fe₃Pt) lay about as far below.", "r²SCAN can give a metal moments that are too large, or that the real one lacks, and can choose the wrong order.", "r²SCAN's large moments on Mn made several metals' volumes over 5% too large in our tests."], "structure": {"cell": {"a": 2.754, "c": 14.367}, "sites": [["Mn", "1a", 0, 0, 0], ["Mn", "2g", 0, 0, 0.2523], ["Fe", "1b", 0, 0, 0.5], ["Al", "2h", 0.5, 0.5, 0.1263], ["Al", "2h", 0.5, 0.5, 0.3776]], "relaxed_in": "r²SCAN", "before_relaxation": {"source": "a calculated one from the Alexandria database", "space_group": "P4/mmm", "cell": {"a": 2.814, "c": 12.923}, "sites": [["Mn", "1a", 0, 0, 0], ["Mn", "2g", 0, 0, 0.26], ["Fe", "1b", 0, 0, 0.5], ["Al", "2h", 0.5, 0.5, 0.131], ["Al", "2h", 0.5, 0.5, 0.3897]]}}, "values": {"formation_energy_eV_per_atom": -0.293, "energy_above_hull_meV_per_atom": 14, "cohesive_energy_eV_per_atom": 3.88, "band_gap_eV": 0.0, "states_at_fermi_level_per_eV_per_atom": 0.49, "unenhanced_sommerfeld_coefficient_mJ_per_K2_per_mol_of_atoms": 1.14, "density_g_per_cm3": 5.01, "volume_Å3_per_atom": 13.62, "magnetic_order": "ferrimagnetic", "kind_of_order_is_decided_in_this_method": true, "net_moment_μB_per_formula_unit": 0.59, "dimensions_of_bonding": 3, "is_polar": false, "nearest_neighbours_Å": {"Fe–Al": 2.62, "Mn–Al": 2.65}, "neighbours": {"Mn1": "8 Al at 2.66 Å and 4 Mn at 2.75 Å [cuboctahedron]", "Mn2": "8 Al (4 at 2.65 and 4 at 2.66 Å) and 4 Mn at 2.75 Å [cuboctahedron]", "Fe": "8 Al at 2.62 Å and 4 Fe at 2.75 Å [cuboctahedron]", "Al1": "8 Mn at 2.66 Å and 4 Al at 2.75 Å [cuboctahedron]", "Al2": "4 Fe at 2.62 Å, 4 Mn at 2.65 Å and 4 Al at 2.75 Å [cuboctahedron]"}, "shortest_distances_of_other_pairs_Å": {"Mn–Fe": 3.56}, "lowest_mixture_of_other_formulas": [{"formula": "MnAl", "space_group": "P4/mmm", "share_of_atoms": 0.5, "formation_energy_eV_per_atom": -0.324, "structure_is_from": "the Materials Project"}, {"formula": "MnFeAl2", "space_group": "I4/mmm", "share_of_atoms": 0.5, "formation_energy_eV_per_atom": -0.291, "structure_is_from": "our own calculations"}], "energy_above_that_mixture_meV_per_atom": 14}, "run_times": {"relaxation_and_ground_state": ["The learned potential PET-OMat, first guess at the structure, which DFT may not use (8 atoms): 8 s on 4 vCPUs (AMD EPYC).", "r²SCAN single point, 34 runs: from 9 s (8 atoms, 98 k-points, spin-polarised) to 40 s (8 atoms, 900 k-points, spin-polarised) on 4 vCPUs (AMD EPYC), summing to 9.4 min.", "r²SCAN single point, 4 runs (16 atoms, 200 k-points, spin-polarised, light settings): 8 to 10 s each on 16 vCPUs (AMD EPYC), summing to 37 s.", "r²SCAN relaxation, 9 runs (spin-polarised): from 10 s (16 atoms, 196 k-points, 2 steps) to 25 s (16 atoms, 196 k-points, 14 steps) on 16 vCPUs (AMD EPYC), summing to 2.4 min.", "r²SCAN single point, 3 runs (spin-polarised, light settings): from 90 s (16 atoms, 196 k-points) to 3.5 min (8 atoms, 392 k-points) on 4 vCPUs (AMD EPYC), summing to 6.7 min.", "r²SCAN single point with band energies (8 atoms, 784 k-points, bands at 213 k-points, spin-polarised): 15 s on 16 vCPUs (AMD EPYC).", "Together these used 1.9 vCPU-hours."]}}